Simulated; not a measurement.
{"conductor": "CoSi2 (fluorite)", "boundary": "Σ5 (210)[001] symmetric tilt boundary", "disorientation_deg": 36.9, "series": ["The resistance of grain boundaries in CoSi2 (fluorite): symmetric tilt about [001]", "The resistance of grain boundaries in CoSi2 (fluorite): symmetric tilt about [11-2]", "The resistance of grain boundaries in CoSi2 (fluorite): the misorientation of the (310) twin, on other planes through [001]", "The resistance of the Σ5 (210)[001] symmetric tilt boundary in cubic conductors"], "method": "Landauer transmission at zero bias between two semi-infinite perfect crystals, from plane-wave PAW DFT in our DFT code, in r²SCAN, PBEsol and LDA, all on one structure. The junction's potential comes from a slab of 126 atoms, with about 15 Å or more of each crystal, k-points that span 38 Å or more, a Gaussian smearing of 0.1 eV and no search for lower electronic states. The program then solved that slab again with Fermi–Dirac occupations at 300 K, on k-points that it chose for an error of 1% in the resistance (387 inequivalent ones in r²SCAN, where the table of runs counts the first run's). Each crystal's potential comes from a bulk run of its own. The plane waves fade out smoothly around 510 eV in r²SCAN, 390 eV in PBEsol and 510 eV in LDA. The conductance per area, G, is averaged over the electrons' energies at 300 K, with the atoms at rest, and is summed over 548 inequivalent k-points in r²SCAN, which the program refined. With G₁ and G₂ the perfect crystals' ballistic conductances, the specific resistance is 1/G − (1/G₁ + 1/G₂)/2, a formula that takes the arriving electrons' directions to be randomised. G is both spins' sum, as if they mixed freely in the crystals. 1 fΩ m² is 10⁻¹⁵ Ω m².", "structure_found_by": "The clean boundary is flat, ordered and at 0 K. 8,655 trials on interatomic potentials, ranked by the learned potential PET-MAD, proposed its forms, at the crystal's own composition. r²SCAN relaxed the best in a periodic bicrystal, whose boundaries are about 14 Å apart, and this is the lowest that ended soundly, or the simplest that ties with it. It was then set between two perfect crystals at r²SCAN's lattice, which were held at the offset of that bicrystal's grains, and r²SCAN relaxed the 20 Å between them again, in a slab with about 7 Å or more of each.", "tests": "On 15 ordered grain boundaries in 11 conductors, 25 Å of each crystal in the slab changed the resistance by at most 0.5%. Relaxing a region about 10 Å thicker around each of those boundaries changed its resistance by at most 2%. As a second code, SIESTA with TBtrans repeated 200 of our smaller ordered boundaries in PBEsol, on the same structures and by the same formula. Of those, 95 had a guest, and 183 were drawn at random. It gave no result on 2 more. Our DFT code's whole resistance differed from SIESTA's by a median 1.3%, and by at most 20%.", "lab_check": "We found no usable measurement of the resistance of a boundary or fault in such a compound. On elemental metals' clean boundaries this method missed its lab check, as in earlier studies, since real polycrystals resisted up to several times as much.", "doubts": ["Some of these results are doubtful; see the notes after them."], "results": {"r²SCAN": {"specific_resistance_fOhm_m2": 4.65, "conductance_per_fOhm_m2": 0.1693, "perfect_crystal's_ballistic_conductance_per_fOhm_m2": 0.798, "percent_of_channels_reflected": 78.8, "specific_resistance_by_spin_fOhm_m2": {"up": 9.02, "down": 9.6}, "program's_estimate_of_the_k_sum's_error_in_the_conductance_percent": 0.8}, "PBEsol": {"specific_resistance_fOhm_m2": 4.88, "conductance_per_fOhm_m2": 0.1635, "perfect_crystal's_ballistic_conductance_per_fOhm_m2": 0.808, "percent_of_channels_reflected": 79.8, "specific_resistance_by_spin_fOhm_m2": {"up": 9.41, "down": 10.1}, "program's_estimate_of_the_k_sum's_error_in_the_conductance_percent": 0.8}, "LDA": {"specific_resistance_fOhm_m2": 4.75, "conductance_per_fOhm_m2": 0.167, "perfect_crystal's_ballistic_conductance_per_fOhm_m2": 0.811, "percent_of_channels_reflected": 79.4, "specific_resistance_by_spin_fOhm_m2": {"up": 9.51, "down": 9.51}, "program's_estimate_of_the_k_sum's_error_in_the_conductance_percent": 0.8}}, "range_across_methods_as_percent_of_their_mean": 4.8, "resistivity_that_one_such_boundary_across_a_line_every_10_nm_would_add_uOhm_cm": {"r²SCAN": 46.5, "PBEsol": 48.8, "LDA": 47.5}, "copper_calculated_likewise": {"boundary": "Σ5 (210)[001] symmetric tilt boundary", "specific_resistance_fOhm_m2": {"r²SCAN": 0.142, "PBEsol": 0.14, "LAK": 0.146}, "this_boundary's_over_that": {"r²SCAN": 33, "PBEsol": 35}}, "the_boundary": {"about": "In r²SCAN, for the clean boundary in the periodic bicrystal. A bond joins unlike atoms within 2.88 Å. An atom is disturbed if its neighbours lie, as a root mean square, over a tenth of the shortest bond from their places in either grain.", "lattice_constants_A": [5.316, 5.316, 5.316], "energy_J_m2": 0.944, "excess_volume_A3_per_A2": -0.14, "repeat's_area_A2": 31.6, "the_boundary's_plane_is": "no mirror or glide plane", "disturbed_atoms_per_nm2": 50.6, "net_bonds_missing_per_nm2": -6.3, "shortest_distances_A": {"bicrystal": {"Co–Co": 2.56, "Co–Si": 2.2, "Si–Si": 2.38}, "bulk": {"Co–Co": 3.76, "Co–Si": 2.3, "Si–Si": 2.66}}}, "its_electrons": {"method": "r²SCAN", "percent_reflected_at_0.15_eV_below_the_Fermi_level_at_it_and_0.15_eV_above": [76, 79, 80], "least_and_most_Bader_charge_e": {"between_the_crystals": {"Si": [0.27, 0.59], "Co": [-1.2, -0.14]}, "in_the_lower_crystal": {"Si": 0.58, "Co": -1.16}}, "least_and_most_moment_muB": {"Si": [-0.01, 0.0], "Co": [-0.03, 0.45]}}, "structure": {"repeat_in_the_plane_A": [[5.3155, 0.0, 0.0], [-2.6578, 5.943, 0.0]], "lower_crystal": {"fills_the_heights_below_A": 3.96, "vectors_A": [[-5.3155, 0.0, 0.0], [-2.6578, -5.943, 0.0], [-2.6578, -2.3772, 1.1886]], "atoms_A": [["Co", 2.658, 4.165, 7.229], ["Si", 3.987, 3.571, 9.012], ["Si", 6.644, 2.382, 12.577]]}, "atoms_between_A": [["Si", 1.333, 1.193, 4.256], ["Si", 3.983, 1.193, 4.256], ["Co", 0.0, 2.968, 4.862], ["Si", 1.317, 4.764, 5.428], ["Si", -1.317, 4.764, 5.428], ["Co", 2.658, 0.61, 6.059], ["Si", 3.998, 2.381, 6.64], ["Si", 1.317, 2.381, 6.64], ["Co", 2.658, 4.184, 7.196], ["Si", 1.329, 0.01, 7.824], ["Si", 3.986, 0.01, 7.824], ["Co", 0.0, 1.802, 8.507], ["Si", -1.394, 3.575, 8.947], ["Si", 1.394, 3.575, 8.947], ["Co", 0.0, 5.257, 9.63], ["Si", 1.39, 1.127, 10.186], ["Si", 3.926, 1.127, 10.186], ["Co", 0.0, 2.965, 10.83], ["Co", 2.658, 2.969, 10.883], ["Si", 1.405, 4.851, 11.379], ["Si", -1.405, 4.851, 11.379], ["Co", 0.0, 0.724, 12.076], ["Si", 3.9, 2.387, 12.76], ["Si", 1.416, 2.387, 12.76], ["Co", 0.0, 4.176, 13.072], ["Si", 1.38, 0.059, 13.705], ["Si", 3.935, 0.059, 13.705], ["Si", 1.372, 3.716, 14.897], ["Si", -1.372, 3.716, 14.897], ["Co", 2.658, 1.743, 14.894], ["Si", 3.931, 0.058, 16.089], ["Si", 1.385, 0.058, 16.089], ["Co", 0.0, 4.164, 16.633], ["Si", 3.976, 2.392, 17.166], ["Si", 1.34, 2.392, 17.166], ["Co", 0.0, 0.606, 17.715], ["Si", 1.325, 4.765, 18.436], ["Si", -1.325, 4.765, 18.436], ["Co", 2.658, 2.959, 18.917], ["Si", 4.005, 1.197, 19.57], ["Si", 1.31, 1.197, 19.57], ["Co", 0.0, 5.374, 20.184], ["Si", 1.335, 3.568, 20.746], ["Si", -1.335, 3.568, 20.746], ["Co", 0.0, 1.793, 21.354], ["Si", 3.992, 0.008, 21.959], ["Si", 1.323, 0.008, 21.959], ["Co", 2.658, 4.158, 22.531], ["Si", 1.331, 2.376, 23.137], ["Si", 3.985, 2.376, 23.137], ["Co", 2.658, 0.594, 23.737]], "upper_crystal": {"fills_the_heights_above_A": 24.029, "vectors_A": [[5.3155, 0.0, 0.0], [2.6578, 5.943, 0.0], [2.6578, 2.3772, 1.1886]], "atoms_A": [["Co", 0.0, 1.778, 21.355], ["Si", -1.329, 2.372, 23.138], ["Si", -3.987, 3.561, 26.703]]}}, "notes_on_the_results": {"doubts": ["Few or none of the search's random starts led straight to this form, so a lower one may well exist.", "In PBEsol and LDA: the program warned of lost moment.", "In PBEsol: the program warned of changed spin."]}, "run_times": ["r²SCAN relaxation between two leads, in our DFT code (87 atoms): 17 s on one H200.", "r²SCAN transmission in our DFT code (126 atoms): 3,393 s on one H200.", "PBEsol transmission in our DFT code (126 atoms): 470 s on one H200.", "LDA transmission in our DFT code (126 atoms): 3,194 s on one H200."]}